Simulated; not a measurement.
{"formula": "Cr3NbS8", "space_group": "R-3m", "property": "electric field gradients and quadrupole couplings", "method": {"name": "r²SCAN", "program": "dft", "known_error": "In our tests on 74 crystals, none a known magnet or with a U, 83 quadrupole couplings lay typically 10% from the measured ones, but small ones can be far off, and in four salts with nearly degenerate d orbitals Fe's Mössbauer splittings were mostly 1.6 to 3 times too large."}, "notes": ["The gradients are for atoms at rest. Vzz is the tensor's principal value of largest size. A coupling is the size of eQVzz/h, for the isotope's tabulated quadrupole moment Q (Stone, IAEA, INDC(NDS)-0833, 2021). A site's number counts its element's sites in the structure's order.", "The gradients are those of the magnetic state, whose order, uneven filling of the orbitals or slight distortion can give a site a gradient or an asymmetry that the structure's symmetry forbids. Where it makes a site's atoms differ, the largest is given. An NQR line leaves out the hyperfine field of that order, which would split it.", "The remaining notes are on the crystal's structure and ground state.", "Without a U, r²SCAN can turn an insulating sulfide or selenide with moments into a metal, as r²SCAN did GaV₄S₈ in our tests, though most such metals had no gap in HSE06 either.", "r²SCAN can give a metal moments that are too large, or that the real one lacks, and can choose the wrong order."], "caution": "Some of these results are doubtful; see the notes after them.", "values": {"sites": {"Cr": {"Vzz_1e21_V_per_m2": 3.31, "asymmetry": 0.34, "isotope": "53Cr", "quadrupole_coupling_size_MHz": 12.0, "highest_NQR_line_MHz": 6.12}, "Nb": {"Vzz_1e21_V_per_m2": 4.54, "asymmetry": 0.0, "Vzz_axis": "along c", "isotope": "93Nb", "quadrupole_coupling_size_MHz": 35.1, "highest_NQR_line_MHz": 5.86}, "S1": {"Vzz_1e21_V_per_m2": -1.28, "asymmetry": 0.0, "isotope": "33S", "quadrupole_coupling_size_MHz": 2.15, "highest_NQR_line_MHz": 1.08}, "S2": {"Vzz_1e21_V_per_m2": -3.52, "asymmetry": 0.15, "isotope": "33S", "quadrupole_coupling_size_MHz": 5.9, "highest_NQR_line_MHz": 2.96}}}, "structure": {"cell": {"a": 6.913, "c": 16.404}, "sites": [["Cr", "9d", 0.5, 0, 0.5], ["Nb", "3a", 0, 0, 0], ["S", "6c", 0, 0, 0.2451], ["S", "18h", 0.1671, 0.8329, 0.5802]], "relaxed_in": "r²SCAN", "starting_structure": "a calculated one from the Materials Project"}, "ground_state": {"method": "r²SCAN", "program": "dft", "energy_above_hull_meV_per_atom": 111, "magnetic_order": "ferromagnetic"}, "notes_on_the_results": {"notes": ["By Löwdin's projections, Nb's d orbitals hold 3.76 electrons, and dxy + dx²−y² − (dxz + dyz)/2 − dz² is +0.02, with z along the axis of Vzz. These counts move charge from anions to cations, so they compare only between sites with like neighbours, and to about 0.03 electron. A positive imbalance makes Vzz more positive, but uneven p orbitals, which aren't counted, often outweigh it.", "At Cr, S1 and S2, a coarser mesh of k-points may change the gradient by up to a quarter, or by 0.04 × 10²¹ V/m² where it is small."]}, "run_times": {"this_property": ["r²SCAN single point with electric field gradients, 2 runs (12 atoms, spin-polarised): 18 s (432 k-points) and 36 s (1,024 k-points) on 16 vCPUs (AMD EPYC).", "r²SCAN single point (12 atoms, 484 k-points, spin-polarised): 22 s on 16 vCPUs (AMD EPYC).", "Together these used 20 vCPU-minutes."]}}